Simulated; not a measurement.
{"formula": "Ti2InC", "space_group": "P6_3/mmc", "property": "relaxed structure and ground state", "method": {"name": "r²SCAN+rVV10", "program": "dft", "in_general": "The crystal is relaxed with density functional theory in a plane-wave PAW code, using r²SCAN+rVV10, with spin. That is r²SCAN, a meta-GGA functional, with the nonlocal rVV10 term for dispersion forces. DFT starts from a learned potential's guess (PET-MAD or PET-OMat) where that lies near the starting structure, and from the starting structure too where the guess goes far. A few collinear magnetic orders are tried wherever a moment survives, and the relaxation keeps the starting symmetry unless such an order lowers it. All this is at 0 K, for perfectly ordered crystals, without zero-point energy, spin–orbit coupling or a Hubbard U."}, "structure": {"cell": {"a": 3.124, "c": 14.088}, "sites": [["Ti", "4f", "1/3", "2/3", 0.5788], ["In", "2c", "1/3", "2/3", 0.25], ["C", "2a", 0, 0, 0]], "relaxed_in": "r²SCAN+rVV10", "starting_structure": "a calculated one from the Materials Project", "before_relaxation": {"space_group": "P6_3/mmc", "cell": {"a": 3.136, "c": 14.131}, "sites": [["Ti", "4f", "1/3", "2/3", 0.5788], ["In", "2c", "1/3", "2/3", 0.25], ["C", "2a", 0, 0, 0]]}}, "values": {"volume_Å3_per_atom": 14.88, "density_g_per_cm3": 6.21, "formation_energy_eV_per_atom": -0.815, "cohesive_energy_eV_per_atom": 5.86, "band_gap_eV": 0.0, "magnetic_order": "none"}, "notes_on_the_results": {"notes": ["Relaxed Ti₂InC: space group P6_3/mmc, 8 atoms in the primitive cell, 14.88 Å³ per atom, 6.21 g/cm³", "Neighbours: Ti has 3 C at 2.12 Å, 9 Ti (3 at 2.86 and 6 at 3.12 Å) and 3 In at 3.01 Å. In has 6 Ti at 3.01 Å and 6 In at 3.12 Å [anticuboctahedron]. C has 6 Ti at 2.12 Å [CTi₆ octahedron, angles 85 to 95°].", "Formation energy: −0.815 eV per atom, from ω-Ti (space group P6/mmm, lower in r²SCAN+rVV10 than its usual form), fcc In (space group Fm-3m) and graphite (space group P6_3/mmc).", "Magnetism: no moments. No lower state came from starting with parallel spins.", "Band gap (r²SCAN+rVV10): none, so it is a metal. Its electrons could fill whole bands, but these overlap the next by at least 1.86 eV. The density of states at the Fermi level, averaged over about 0.1 eV, is 0.28 per eV per atom."]}, "run_times": {"this_calculation": ["r²SCAN+rVV10 single point, 5 runs (8 atoms): from 5 s (363 k-points, light settings) to 9 s (1,024 k-points) on 4 vCPUs, summing to 36 s.", "r²SCAN+rVV10 relaxation (8 atoms, 432 k-points, 5 steps): 8 s on 16 vCPUs (Intel Xeon).", "r²SCAN+rVV10 single point with band energies (8 atoms, 507 k-points, bands at 164 k-points): 7 s on 16 vCPUs (AMD EPYC).", "Together these used 6.4 vCPU-minutes."]}}